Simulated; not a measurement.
{"formula": "Ca2Ti7O16", "space_group": "R-3", "property": "dielectric response", "method": {"name": "r²SCAN perturbation theory, at 0 K", "program": "dft", "known_error": "In our tests against measurements, in r²SCAN, electronic permittivities over 5, in transition metals' compounds, were typically 16% too high (12 crystals), and static ones over 40 were from 6 to 130% too high, the largest worst (8, mostly measured at room temperature)."}, "notes": ["The indices and the reflectance, at normal incidence, hold well below the gap and above the vibrations, and the polarisability is by Clausius and Mossotti's relation. A single permittivity is a mean over directions, and the single index and the reflectance follow from the mean electronic permittivity. The principal indices are listed lowest first, and the birefringence is their spread.", "Tensors have x along a and y in the plane of a and b, and a Born tensor is that of the atom at its site's listed position, with a row for each direction of the field. An element's sites are numbered in the structure's order.", "The listed frequencies are harmonic, at Γ and transverse, with each degenerate set given once. Stability away from Γ wasn't calculated.", "The remaining notes are on the crystal's structure and ground state.", "The gap in r²SCAN is typically 20 to 30% too narrow, by our tests."], "caution": "Some of these results are doubtful; see the notes after them.", "structure": {"cell": {"a": 6.033, "c": 24.752}, "sites": [["Ca", "6c", 0, 0, 0.3327], ["Ti", "3a", 0, 0, 0], ["Ti", "18f", 0.0006, 0.3767, 0.1157], ["O", "6c", 0, 0, 0.2341], ["O", "6c", 0, 0, 0.428], ["O", "18f", 0.0087, 0.7285, 0.9573], ["O", "18f", 0.0186, 0.7327, 0.1367]], "relaxed_in": "r²SCAN", "starting_structure": "a guess, made by putting other elements into another crystal's structure, and relaxing or resizing it with learned potentials"}, "values": {"static_permittivity": 63.0, "electronic_permittivity": 6.17, "ionic_permittivity": 56.8, "refractive_index": 2.48, "principal_refractive_indices": [2.46, 2.46, 2.531], "birefringence": 0.07, "reflectance_below_the_gap": 0.181, "electronic_polarisability_Å3_per_formula_unit": 39.3, "static_permittivity_tensor": [[43.6, 0, 0], [0, 43.6, 0], [0, 0, 102]], "electronic_permittivity_tensor": [[6.05, 0, 0], [0, 6.05, 0], [0, 0, 6.4]], "born_charges_e": [{"site": "Ca", "mean": 2.48, "tensor": [[2.26, -0.01, 0], [0.01, 2.26, 0], [0, 0, 2.93]]}, {"site": "Ti1", "mean": 7.04, "tensor": [[6.57, 0.16, 0], [-0.16, 6.57, 0], [0, 0, 7.99]]}, {"site": "Ti2", "mean": 5.4, "tensor": [[5.99, 0.66, -0.18], [0.72, 4.56, 0.81], [-0.21, 0.52, 5.64]]}, {"site": "O1", "mean": -2.93, "tensor": [[-3.59, -0.29, 0], [0.29, -3.59, 0], [0, 0, -1.62]]}, {"site": "O2", "mean": -2.53, "tensor": [[-2.98, 0.34, 0], [-0.34, -2.98, 0], [0, 0, -1.64]]}, {"site": "O3", "mean": -3.01, "tensor": [[-2.02, 0.58, 0.7], [0.62, -2.59, -1.39], [0.82, -1.53, -4.42]]}, {"site": "O4", "mean": -2.57, "tensor": [[-2.73, -0.48, 0.13], [-0.49, -2.54, 0.17], [0.08, -0.04, -2.44]]}], "infrared_active_frequencies_cm-1": [102, 127, 155, 199, 225, 249, 286, 293, 307, 315, 321, 364, 379, 392, 433, 443, 481, 492, 523, 542, 547, 629, 663, 734], "permittivity_that_each_adds": [20.7, 12.0, 1.3, 4.65, 0.78, 1.12, 1.1, 1.92, 2.29, 3.44, 3.03, 0.13, 1.15, 1.33, 0.53, 0.29, 0.54, 0.06, 0.0, 0.01, 0.06, 0.33, 0.02, 0.01], "other_optical_frequencies_cm-1": [167, 168, 200, 219, 233, 242, 262, 287, 317, 341, 355, 365, 393, 401, 444, 483, 491, 518, 546, 560, 618, 628, 756, 808], "highest_polar_longitudinal_frequency_cm-1": 779}, "ground_state": {"method": "r²SCAN", "program": "dft", "energy_above_hull_meV_per_atom": 43, "magnetic_order": "none"}, "notes_on_the_results": {"notes": ["The k-mesh may be coarse for the vibrations. It wasn't refined further, since a small error in their forces would change the static permittivity by under 4%.", "Of the 56.8 that the ions add to the mean permittivity, 20.7 comes from the vibration at 102 cm⁻¹ (kinetic energy 66% Ti, 23% O and 10% Ca), 12.0 from that at 127 cm⁻¹ (80% Ti and 17% O) and 4.65 from that at 199 cm⁻¹ (73% O and 27% Ti). The polar vibrations' mean frequency, weighted by what each adds and taken over inverse squares, is 135 cm⁻¹.", "The lowest optical vibration's kinetic energy is 66% Ti, 23% O and 10% Ca, and the highest one's 91% O.", "The structure's symmetry forbids piezoelectricity."]}, "run_times": {"this_property": ["r²SCAN DFPT Γ-point phonons, permittivity and Born charges with their ground state (25 atoms, 49 k-points, further k-points of its own for the field's response): 45 s on 16 vCPUs (AMD EPYC)."]}}